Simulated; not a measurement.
{"formula": "Ga2GeCl8", "space_group": "C2/m", "property": "effective masses", "method": {"name": "r²SCAN+rVV10 without spin–orbit coupling or phonons, as the bare bands' conductivity masses, averaged over each edge's carriers at 300 K", "program": "The DFT code and BoltzTraP2 26.3.1", "known_error": "We have no test on bands as narrow as its holes', whose masses depend strongly on the functional, and whose real carriers often hop as small polarons, while in our tests the electrons' masses of 12 semiconductors were 8% off HSE06's."}, "notes": ["A carrier's mass is the harmonic mean over directions.", "The distance to the next band is the least at one k-point, among the states within 0.1 eV of the edge.", "Coordinates of k are in the reciprocal axes of the conventional cell.", "The remaining notes are on the crystal's structure and ground state.", "The gap of a halide in r²SCAN+rVV10 is typically 25 to 35% too narrow, by our tests."], "caution": "The crystal's structure or ground state is in some doubt; see the notes after the results.", "values": {"electron_mass_mₑ": 1.0, "electron_masses_by_direction_mₑ": {"at 16° from [101]": 0.56, "at 23° from [10−1]": 1.6, "along b": 1.7}, "electron_density_of_states_mass_mₑ": 1.7, "effective_density_of_conduction_states_at_300_K_per_cm3": 5.5e+19, "conduction_bottom_at": "near k = (0.05, 0, 0.25)", "distance_to_the_next_conduction_band_eV": 0.02, "hole_mass_mₑ": 3.3, "hole_masses_by_direction_mₑ": {"at 2° from the normal to the bc plane": 1.6, "along b": 6.8, "at 2° from c": 7.5}, "hole_density_of_states_mass_mₑ": 4.9, "effective_density_of_valence_states_at_300_K_per_cm3": 2.7e+20, "valence_top_at": "zone-boundary point k = (1, 0, −0.5)", "distance_to_the_next_valence_band_eV": 0.77}, "structure": {"cell": {"a": 12.799, "b": 7.609, "c": 6.121, "beta": 95.87}, "sites": [["Ga", "4i", 0.1861, 0, 0.6349], ["Ge", "2a", 0, 0, 0], ["Cl", "4i", 0.1776, 0, 0.2727], ["Cl", "4i", 0.3479, 0, 0.7584], ["Cl", "8j", 0.0956, 0.2247, 0.7473]], "relaxed_in": "r²SCAN+rVV10", "starting_structure": "a calculated one from the Open Quantum Materials Database"}, "ground_state": {"method": "r²SCAN+rVV10", "program": "dft", "energy_above_hull_meV_per_atom": 14, "magnetic_order": "none"}, "notes_on_the_results": {"notes": ["The remaining notes are on the crystal's structure and ground state.", "The crystal's relaxation moved far from the starting structure.", "The crystal lies 14 meV per atom above another structure of this formula, one built by analogy with a form of Ga₂SnCl₈, in space group C2/c."]}, "run_times": {"this_property": ["r²SCAN+rVV10 single point with band energies, 6 runs (11 atoms, 30 k-points): from 6 s (bands at 57 k-points) to 14 s (bands at 320 k-points) on 16 vCPUs (AMD EPYC), summing to 62 s.", "r²SCAN+rVV10 single point with band energies (11 atoms, 30 k-points, bands at 2 k-points): 9 s on 4 vCPUs (Intel Xeon).", "BoltzTraP2, band interpolation and Boltzmann transport (11 atoms, 4 bands, 590 irreducible k-points): 26 s on 4 vCPUs (AMD EPYC).", "Together these used 19 vCPU-minutes."]}}